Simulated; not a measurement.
{"formula": "NaAg2RhF6", "space_group": "R-3", "property": "relaxed structure and formation energy", "method": {"name": "r²SCAN", "program": "dft", "known_error": "On oxides and halides in our tests, it missed measured formation enthalpies by 0.07 eV per atom and volumes by 1% on average. Its competing phases and elements may have used any of our builds. Put on one zero, their energies agreed within 0.13 meV per atom in nine of ten, but about one magnetic run in fifty ended in another state."}, "notes": ["A learned potential took the relaxation's first steps, and DFT finished it. No distortion of lower symmetry was looked for, except any that an order of spins or orbitals brings, so the crystal may be unstable against one.", "The hull is built from a list of measured and predicted phases of these elements, in the same method. Most of those were relaxed by a learned potential and then loosely by DFT, which in a few left the potential's cell as it was.", "In our tests the cohesive energies of 22 transition metals missed by 0.4 eV per atom on average, and a compound carries its elements' errors in proportion.", "The formation energy is relative to bcc Na, fcc Ag, fcc Rh and F₂ molecules.", "r²SCAN puts Cu's and Ag's filled d levels too high, so such a compound's gap is typically 1 to 2 eV too narrow, and can close."], "structure": {"cell": {"a": 5.836, "c": 13.632}, "sites": [["Na", "3a", 0, 0, 0], ["Ag", "6c", 0, 0, 0.2528], ["Rh", "3b", 0, 0, 0.5], ["F", "18f", 0.0271, 0.4173, 0.2476]], "relaxed_in": "r²SCAN", "before_relaxation": {"source": "a calculated one from the Alexandria database", "space_group": "R-3", "cell": {"a": 5.942, "c": 14.136}, "sites": [["Na", "3a", 0, 0, 0], ["Ag", "6c", 0, 0, 0.2543], ["Rh", "3b", 0, 0, 0.5], ["F", "18f", 0.0304, 0.4154, 0.247]]}}, "values": {"formation_energy_eV_per_atom": -1.836, "energy_above_hull_meV_per_atom": 0, "cohesive_energy_eV_per_atom": 3.59, "band_gap_eV": 2.12, "gap_is_direct": false, "least_direct_gap_eV": 2.31, "density_g_per_cm3": 5.64, "volume_Å3_per_atom": 13.4, "magnetic_order": "none", "dimensions_of_bonding": 3, "is_polar": false, "nearest_neighbours_Å": {"Rh–F": 1.98, "Na–F": 2.24, "Ag–F": 2.36}, "neighbours": {"Na": "6 F at 2.24 Å [NaF₆ octahedron, angles 85 to 95°]", "Ag": "6 F (3 at 2.36 and 3 at 2.80 Å) [3 more F at 2.97 Å]", "Rh": "6 F at 1.98 Å [RhF₆ octahedron]", "F": "1 Rh at 1.98 Å, 1 Na at 2.24 Å and 2 Ag at 2.36 and 2.80 Å"}, "shortest_distances_of_other_pairs_Å": {"Ag–Rh": 3.37, "Na–Ag": 3.45}, "lowest_mixture_of_other_formulas": [{"formula": "Ag3RhF6", "space_group": "P2_1/c", "share_of_atoms": 0.667, "formation_energy_eV_per_atom": -1.463, "structure_is_by_analogy": true}, {"formula": "Na3RhF6", "space_group": "P2_1/c", "share_of_atoms": 0.333, "formation_energy_eV_per_atom": -2.582, "structure_is_by_analogy": true}], "energy_above_that_mixture_meV_per_atom": -1}, "notes_on_the_results": {"notes": ["Through its 6 F, Na shares edges with 6 Ag, and corners with 6 Rh. Through its 6 F, Ag shares a face with 1 Rh, edges with 3 Na and 3 Ag, and corners with 3 Rh. Through its 6 F, Rh shares faces with 2 Ag, and corners with 6 Na and 6 Ag.", "Another structure of this formula, one built by analogy with a form of NaAg₂AlF₆, in space group P2_1/c, lies 4 meV per atom below the crystal, which counts as a tie, and has nearly the same volume.", "No moments survive from a start with parallel spins.", "The band gap is indirect, from the zone-boundary point k = (0, 0.5, 1) to Γ. The least direct gap lies at Γ. Here k is in the reciprocal axes of the conventional cell."]}, "run_times": {"relaxation_and_ground_state": ["The learned potential PET-MAD, first guess at the structure, which DFT may not use (10 atoms): 17 s on 4 vCPUs (Intel Xeon).", "r²SCAN single point, 2 runs (10 atoms): 9 s (7×7×7 k-mesh) and 16 s (4×4×4 k-mesh, spin-polarised) on 4 vCPUs (Intel Xeon).", "r²SCAN relaxation (10 atoms, 4×4×4 k-mesh, 6 steps): 9 s on 4 vCPUs (Intel Xeon).", "r²SCAN single point with band energies, 2 runs (10 atoms, 4×4×4 k-mesh): 4 s (bands at 12 k-points) and 9 s (bands at 89 k-points) on 4 vCPUs (Intel Xeon).", "Together these used 4.3 vCPU-minutes."]}}